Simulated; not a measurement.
{"formula": "FeNi15Ge4", "space_group": "P4/mmm", "property": "orbital make-up of the electronic states", "method": {"name": "r²SCAN, with Löwdin's projections of the states", "program": "our DFT code", "known_error": "In our tests on 61 crystals, our DFT code and VASP agreed within 0.05 eV on a centre and 1 point on a share nine times in ten, but another choice of orbitals often changes a share by 10 to 60% of itself, and typically moves a centre by 0.1 eV, or by 0.3 for an early metal's d and 0.7 for a metal's p."}, "notes": ["Our DFT code projects the states on free atoms' orbitals, made orthogonal by Löwdin's method, and our own script averages over energy, so counts and shares are approximate.", "A shell's centre is the mean energy of the middle 80% of its filled states, over all its element's atoms, and its marks are the means around their 10% and 90% points. Its count includes its share of the bonds, so a formally empty shell has one too.", "Energies are from the Fermi level, and states are counted down to −12 eV, or −17 for Ge 4s and Ge 4p. A shell may have gaps between its marks, so its centre is a mean and needn't be a level. Weight in a distant band can pull a mark far out, and the centre too.", "Densities of states are of both spins, and are converged to about 5%, except beside narrow peaks and in dips. Those at the Fermi level are averaged over about 0.1 eV, so beside a steep edge they take in its tail.", "The rest of the states lies in shells that aren't named, such as most elements' outer s, or in no orbital, as between the atoms. Most metals' empty p shells aren't projected on, so their neighbours' counts and shares take in part of that weight.", "The remaining notes are on the crystal's structure and ground state.", "r²SCAN puts the magnetic metals Cr, Fe and Co too low in energy beside many of their compounds, so one that has been made can seem unstable, most of all where that element is among its competing phases.", "r²SCAN can give a metal moments that are too large, or that the real one lacks, and can choose the wrong order."], "caution": "The crystal's structure or ground state is in some doubt; see the notes after the results.", "values": {"filled_shells": {"Fe 3d": {"electrons_per_atom": 6.5, "centre_eV": -3.8, "lower_mark_eV": -5.4, "upper_mark_eV": -1.4}, "Ni 3d": {"electrons_per_atom": 8.9, "centre_eV": -2.13, "lower_mark_eV": -4.1, "upper_mark_eV": -0.7}, "Ge 4s": {"electrons_per_atom": 1.5, "centre_eV": -9.85, "lower_mark_eV": -11.8, "upper_mark_eV": -3.4}, "Ge 4p": {"electrons_per_atom": 3.1, "centre_eV": -4.99, "lower_mark_eV": -7.4, "upper_mark_eV": -2.3}}, "states_at_the_fermi_level_per_eV_per_atom": 0.46, "mean_states_per_eV_per_atom_in_ranges_from_the_fermi_level": {"−1.5 to 0 eV": 1.8, "−0.3 to 0 eV": 0.68, "0 to 0.3 eV": 0.39, "0 to 1.5 eV": 0.55}, "shares_at_the_fermi_level_percent": {"Ni 3d": 91, "Ge 4p": 4, "Fe 3d": 1, "the rest": 4}, "states_at_the_fermi_level_per_eV_per_atom_of_its_element": {"Fe 3d": 0.091, "Ni 3d": 0.56, "Ge 4s": 0.01, "Ge 4p": 0.086}}, "structure": {"cell": {"a": 3.533, "c": 17.628}, "sites": [["Fe", "1a", 0, 0, 0], ["Ni", "1c", 0.5, 0.5, 0], ["Ni", "2e", 0, 0.5, 0.5], ["Ni", "2h", 0.5, 0.5, 0.1997], ["Ni", "2h", 0.5, 0.5, 0.3998], ["Ni", "4i", 0, 0.5, 0.0982], ["Ni", "4i", 0, 0.5, 0.2995], ["Ge", "2g", 0, 0, 0.1995], ["Ge", "2g", 0, 0, 0.3998]], "relaxed_in": "r²SCAN", "starting_structure": "a calculated one from the Alexandria database"}, "ground_state": {"method": "r²SCAN", "program": "our DFT code", "energy_above_hull_meV_per_atom": 7, "magnetic_order": "ferromagnetic", "kind_of_order_is_decided_in_this_method": false}, "notes_on_the_results": {"notes": ["Within 1.5 eV of the Fermi level the density of states, per eV and atom and averaged over about 0.1 eV, is highest (3.09) at −1.35 eV. It stays above half of that from −1.78 to −0.73 eV, which reaches beyond those 1.5 eV. Within 1.5 eV of the Fermi level it is lowest (0.37) at +0.15 eV.", "The remaining notes are on the crystal's structure and ground state.", "The magnetic order is undecided, since the lowest states are too close to rank with confidence."]}, "run_times": {"this_property": ["Our DFT code, r²SCAN single point with density of states (20 atoms, 300 k-points, 1,444-point k-mesh for the density of states, spin-polarised): 6.1 min on 16 vCPUs (Intel Xeon)."]}}